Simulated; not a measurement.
{"formula": "RbTlSe", "space_group": "P2_1/m", "property": "band gap", "method": {"name": "HSE06, without phonons or spin–orbit coupling, but for the values that name the coupling", "program": "dft", "known_error": "In our tests on 150 semiconductors to which it gave 1 to 4 eV, HSE06 missed the measured gap by 0.3 eV on average, and was up to about 1 eV too narrow in ionic ones."}, "notes": ["HSE06's band edges were sought on its k-mesh, at points where the ground state's bands lie at or near their edges, and where its own levels pointed to a narrower gap. So a place that symmetry doesn't fix is usually taken from those bands, and is only rough.", "The change that spin–orbit coupling makes to the gap is from HSE06 made self-consistent with it.", "In our tests on 16 gaps under 4 eV, HSE06 with the coupling was 0.2 eV narrower than measured on average, and it can be 1 eV narrower in an ionic crystal.", "Coordinates of k are in the reciprocal axes of the conventional cell."], "values": {"band_gap_eV": 1.91, "gap_type": "indirect", "valence_top_at": "near k = (0, 0.18, 0.5)", "conduction_bottom_at": "zone-boundary point k = (0.5, 0, −0.5)", "least_direct_gap_eV": 2.2, "least_direct_gap_at": "near k = (0.11, 0, 0.28)", "band_gap_with_spin_orbit_eV": 1.8, "least_direct_gap_with_spin_orbit_eV": 2.1}, "structure": {"cell": {"a": 6.682, "b": 4.588, "c": 7.858, "beta": 114.27}, "sites": [["Rb", "2e", 0.2047, 0.25, 0.3883], ["Tl", "2e", 0.2352, 0.25, 0.9262], ["Se", "2e", 0.6426, 0.25, 0.2641]], "relaxed_in": "r²SCAN+rVV10", "starting_structure": "a calculated one from the Open Quantum Materials Database"}, "ground_state": {"method": "r²SCAN+rVV10", "program": "dft", "energy_above_hull_meV_per_atom": 13, "band_gap_eV": 1.57, "band_gap_with_spin_orbit_eV": 1.47, "magnetic_order": "none"}, "notes_on_the_results": {"notes": ["The remaining notes are on the crystal's structure and ground state.", "The crystal lies 13 meV per atom above another structure of this formula, one built by analogy in space group Pnma."]}, "run_times": {"this_property": ["HSE06 single point with band energies, 2 runs (6 atoms): 12 s (24 k-points, bands at 3 k-points) and 15 s (48 k-points, bands at 6 k-points) on 16 vCPUs (Intel Xeon).", "HSE06+SOC single point with band energies (6 atoms, 24 k-points, bands at 3 k-points): 39 s on 16 vCPUs (Intel Xeon).", "Together these used 18 vCPU-minutes."]}}